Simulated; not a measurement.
{"formula": "Na2PdF5", "space_group": "C2/m", "property": "altermagnetism and spin splitting", "method": {"name": "r²SCAN", "program": "dft", "known_error": "Its classing of a given order agreed with a second analysis for all 137 antiferromagnets in our tests, so it is as sure as the calculated order and structure."}, "notes": ["The remaining notes are on the crystal's structure and ground state.", "r²SCAN can choose the wrong magnetic order, or give one to a crystal that really has none."], "caution": "The crystal's structure or ground state is in some doubt; see the notes after the results.", "structure": {"cell": {"a": 10.197, "b": 4.356, "c": 6.585, "beta": 126.15}, "sites": [["Na", "4i", 0.204, 0, 0.751], ["Pd", "2a", 0, 0, 0], ["F", "2b", 0, 0.5, 0], ["F", "4i", 0.0497, 0, 0.334], ["F", "4i", 0.2312, 0, 0.1383]], "relaxed_in": "r²SCAN", "starting_structure": "a calculated one from the Alexandria database"}, "values": {"is_altermagnet": false, "largest_spin_moment_within_a_sphere_μB": 0.44}, "ground_state": {"method": "r²SCAN", "program": "dft", "energy_above_hull_meV_per_atom": 10, "magnetic_order": "antiferromagnetic"}, "notes_on_the_results": {"notes": ["In the calculated order, spins are opposed in all of the Pd–Pd pairs at 4.36 Å and in half at 5.54 Å. The real crystal's pattern can be another.", "It isn't an altermagnet, since a translation takes one spin's atoms to the other's, which makes the two spins' bands the same at every k-point. None of the orders that were searched is one.", "The remaining notes are on the crystal's structure and ground state.", "Without a U, the gap in r²SCAN of a compound with moments on an open d shell can be several times too narrow."]}}